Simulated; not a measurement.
{"formula": "LaHfIn6", "space_group": "P4/mmm", "property": "orbital make-up of the electronic states", "method": {"name": "r²SCAN, with Löwdin's projections of the states", "program": "our DFT code", "known_error": "In our tests on 61 crystals, our DFT code and VASP agreed within 0.05 eV on a centre and 1 point on a share nine times in ten, but another choice of orbitals often changes a share by 10 to 60% of itself, and typically moves a centre by 0.1 eV, or by 0.3 for an early metal's d and 0.7 for a metal's p."}, "notes": ["Our DFT code projects the states on free atoms' orbitals, made orthogonal by Löwdin's method, and our own script averages over energy, so counts and shares are approximate.", "A shell's centre is the mean energy of the middle 80% of its filled states, over all its element's atoms, and its marks are the means around their 10% and 90% points. Its count includes its share of the bonds, so a formally empty shell has one too.", "Energies are from the Fermi level, and states are counted down to −12 eV, or −17 for La 5d, Hf 5d, In 5s and In 5p. A shell may have gaps between its marks, so its centre is a mean and needn't be a level. Weight in a distant band can pull a mark far out, and the centre too.", "Densities of states are of both spins, and are converged to about 5%, except beside narrow peaks and in dips. Those at the Fermi level are averaged over about 0.1 eV, so beside a steep edge they take in its tail.", "The rest of the states lies in shells that aren't named, such as most elements' outer s, or in no orbital, as between the atoms. Most metals' empty p shells aren't projected on, so their neighbours' counts and shares take in part of that weight.", "The d shell of La is wide enough to take in part of the neighbours' states, so its weight in the filled states and at the Fermi level can be too high.", "The f shell of La is empty in the free atom, so its count is mixed in from other states, and its weight in the filled states and at the Fermi level depends much on the projection.", "These states are calculated without spin–orbit coupling, which would split Hf 5d and In 5p."], "values": {"filled_shells": {"La 5d": {"electrons_per_atom": 2.5, "centre_eV": -2.35, "lower_mark_eV": -6.0, "upper_mark_eV": -0.6}, "La 4f": {"electrons_per_atom": 0.2, "centre_eV": -1.14, "lower_mark_eV": -3.8, "upper_mark_eV": -0.2}, "Hf 5d": {"electrons_per_atom": 3.2, "centre_eV": -2.19, "lower_mark_eV": -5.7, "upper_mark_eV": -0.5}, "In 5s": {"electrons_per_atom": 1.1, "centre_eV": -5.53, "lower_mark_eV": -8.7, "upper_mark_eV": -1.9}, "In 5p": {"electrons_per_atom": 1.9, "centre_eV": -3.29, "lower_mark_eV": -7.5, "upper_mark_eV": -0.9}}, "states_at_the_fermi_level_per_eV_per_atom": 0.39, "mean_states_per_eV_per_atom_in_ranges_from_the_fermi_level": {"−1.5 to 0 eV": 0.45, "−0.3 to 0 eV": 0.33, "0 to 0.3 eV": 0.48, "0 to 1.5 eV": 0.59}, "shares_at_the_fermi_level_percent": {"In 5p": 40, "Hf 5d": 23, "In 5s": 16, "La 5d": 13, "La 4f": 4, "the rest": 4}, "states_at_the_fermi_level_per_eV_per_atom_of_its_element": {"La 5d": 0.39, "La 4f": 0.14, "Hf 5d": 0.72, "In 5s": 0.083, "In 5p": 0.21}}, "structure": {"cell": {"a": 4.639, "c": 9.116}, "sites": [["La", "1a", 0, 0, 0], ["Hf", "1b", 0, 0, 0.5], ["In", "1c", 0.5, 0.5, 0], ["In", "1d", 0.5, 0.5, 0.5], ["In", "4i", 0, 0.5, 0.2662]], "relaxed_in": "r²SCAN", "starting_structure": "a calculated one from the Alexandria database"}, "ground_state": {"method": "r²SCAN", "program": "our DFT code", "energy_above_hull_meV_per_atom": 41, "magnetic_order": "none"}, "notes_on_the_results": {"notes": ["Within 1.5 eV of the Fermi level the density of states, per eV and atom and averaged over about 0.1 eV, is highest (0.72) at the upper end of that range. Within 1.5 eV of the Fermi level it is lowest (0.30) at −0.10 eV."]}, "run_times": {"this_property": ["Our DFT code, r²SCAN single point with density of states (8 atoms, 256 k-points, 1,568-point k-mesh for the density of states): 16 s on 16 vCPUs (AMD EPYC)."]}}